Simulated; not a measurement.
{"formula": "CsSn", "space_group": "I4_1/acd", "property": "band gap", "method": {"name": "HSE06, without phonons or spin–orbit coupling, but for the values that name the coupling", "program": "dft", "known_error": "In our tests on 150 semiconductors to which it gave 1 to 4 eV, HSE06 missed the measured gap by 0.3 eV on average, and was up to about 1 eV too narrow in ionic ones."}, "notes": ["The change that spin–orbit coupling makes to the gap is from HSE06 made self-consistent with it."], "values": {"band_gap_eV": 1.14, "gap_type": "direct", "valence_top_at": "Γ", "conduction_bottom_at": "Γ", "least_direct_gap_eV": 1.14, "band_gap_with_spin_orbit_eV": 1.13, "least_direct_gap_with_spin_orbit_eV": 1.13}, "structure": {"origin_choice": 2, "cell": {"a": 12.257, "c": 20.059}, "sites": [["Cs", "16e", 0.1425, 0, 0.25], ["Cs", "16f", 0.1197, 0.3697, 0.125], ["Sn", "32g", 0.0623, 0.1466, 0.427]], "relaxed_in": "r²SCAN", "starting_structure": "a measured one from the Crystallography Open Database"}, "ground_state": {"method": "r²SCAN", "program": "dft", "energy_above_hull_meV_per_atom": 0, "band_gap_eV": 0.96, "band_gap_with_spin_orbit_eV": 0.95, "magnetic_order": "none"}, "run_times": {"this_property": ["HSE06 single point with band energies (32 atoms, 4 k-points, bands at 3 k-points): 51 s on 32 vCPUs (Intel Xeon).", "HSE06 single point (32 atoms, 4 k-points): 23 s on 32 vCPUs (Intel Xeon).", "HSE06+SOC single point (32 atoms, 4 k-points): 2.2 min on 32 vCPUs (Intel Xeon).", "Together these used 1.8 vCPU-hours."]}}